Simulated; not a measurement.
{"formula": "K3Ce2ScS6", "space_group": "C2/m", "property": "effective masses", "method": {"name": "r²SCAN+rVV10 without spin–orbit coupling or phonons, as the bare bands' conductivity masses, averaged over each edge's carriers at 300 K", "program": "The DFT code and BoltzTraP2 26.3.1", "known_error": "We have no test on magnets or on bands as narrow as its holes', whose masses depend strongly on the functional, and whose real carriers often hop as small polarons."}, "notes": ["A carrier's mass is the harmonic mean over directions.", "The distance to the next band is the least at one k-point, among the states within 0.1 eV of the edge.", "A density-of-states mass is that of one band with both spins which would hold as many carriers.", "The moments are held in their order, which a real crystal may have lost at 300 K. Another order, even of nearly the same energy, can halve or double a heavy mass.", "Values are capped at 50 mₑ. A heavier mass is only rough, and the interpolation's noise can make it far too light.", "Coordinates of k are in the reciprocal axes of the conventional cell.", "The remaining notes are on the crystal's structure and ground state.", "r²SCAN leaves the 4f electron of trivalent Ce at the Fermi level, which can make an insulator a metal. A partly filled 4f shell has several states in r²SCAN, and a calculation can end in one that is up to 0.1 eV per atom above the lowest.", "Beside the open 4f shell of trivalent Ce, Eu or Yb, the gap in r²SCAN+rVV10 usually opens at the 4f levels, and was 4 to 8 times too narrow in our tests on five oxides.", "r²SCAN+rVV10 can choose the wrong magnetic order, or give one to a crystal that really has none."], "caution": "Some of these results are doubtful; see the notes after them.", "structure": {"cell": {"a": 7.079, "b": 12.262, "c": 7.627, "beta": 108.1}, "sites": [["K", "2a", 0, 0, 0], ["K", "4g", 0, 0.3308, 0], ["Ce", "4h", 0, 0.1664, 0.5], ["Sc", "2d", 0, 0.5, 0.5], ["S", "4i", 0.2567, 0, 0.7042], ["S", "8j", 0.2241, 0.344, 0.7041]], "relaxed_in": "r²SCAN+rVV10", "starting_structure": "a calculated one from the Alexandria database"}, "values": {"electron_mass_mₑ": 0.99, "electron_masses_by_direction_mₑ": {"at 8° from [101]": 0.93, "along b": 0.95, "at 4° from [10−1]": 1.1}, "electron_density_of_states_mass_mₑ": 1.0, "effective_density_of_conduction_states_at_300_K_per_cm3": 2.6e+19, "conduction_bottom_at": "zone-boundary point k = (0, 1, 0)", "distance_to_the_next_conduction_band_of_its_spin_eV": 0.18, "distance_to_the_conduction_bottom_of_the_other_spin_eV": 0.1, "hole_mass_mₑ": 46, "hole_masses_by_direction_mₑ": {"along b": 30, "along a": 31, "normal to the ab plane": "over 50"}, "hole_density_of_states_mass_mₑ": 14, "effective_density_of_valence_states_at_300_K_per_cm3": 1.3e+21, "valence_top_at": "Γ", "distance_to_the_next_valence_band_of_its_spin_eV": 0.0, "distance_to_the_valence_top_of_the_other_spin_eV": 2.03}, "ground_state": {"method": "r²SCAN+rVV10", "program": "dft", "energy_above_hull_meV_per_atom": 23, "magnetic_order": "ferromagnetic", "kind_of_order_is_decided_in_this_method": false}, "notes_on_the_results": {"notes": ["Holes, whose edge lies at Γ: 30.4 mₑ along b, 31.2 along a and 1100 normal to the ab plane, with a harmonic mean of 45.5. Their density-of-states mass, that of one band with both spins which would hold as many carriers as all their valleys do, is 13.6 mₑ. At the edge's own wavevector, the next band of its spin lies 0.10 eV lower. Among the states within 0.1 eV of the edge, that vertical distance falls to zero. The other spin's edge lies about 2.03 eV lower.", "The gap of these bands, 0.57 eV, is well under HSE06's, 2.80, so their edges may be other states than the real ones, or have other shapes.", "The conduction band may be cerium's 4f, which r²SCAN misplaces.", "The remaining notes are on the crystal's structure and ground state.", "The magnetic order is undecided, since the lowest states are too close to rank with confidence.", "The gap depends on the order: in r²SCAN+rVV10 and on the same k-points, another state, with opposed spins and no net moment, has a gap that is 0.10 eV wider."]}, "run_times": {"this_property": ["r²SCAN+rVV10 single point with band energies, 7 runs (12 atoms, 135 k-points, spin-polarised): from 2.5 min (bands at 16 k-points) to 5.7 min (bands at 55 k-points) on 16 vCPUs, summing to 25 min.", "BoltzTraP2, band interpolation and Boltzmann transport (12 atoms, 10 bands, 567 irreducible k-points): 26 s on 4 vCPUs (Intel Xeon).", "Together these used 6.8 vCPU-hours."]}}